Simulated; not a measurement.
{"formula": "BaLaZrN3", "space_group": "P2_1/m", "property": "lattice thermal conductivity", "of": {"temperature_K": 600}, "method": {"name": "the phonons' Boltzmann equation with three-phonon, four-phonon and isotope scattering, and wave-like tunnelling between branches, on forces from r²SCAN", "program": "The DFT code, phono3py 4.13 and FourPhonon 1.3, with our own scripts for the force constants", "known_error": "In our test of r²SCAN near 300 K on 7 crystals with such strongly damped phonons, it was typically a factor of 1.4 from the measured value, and mostly too low."}, "notes": ["The crystal is taken as perfectly ordered, and any mixing of its elements on one kind of site, as in a solid solution, would usually lower the conductivity, and greatly if their masses differ widely.", "The conductivity is a mean over directions, for the perfect lattice as it is at 0 K, whether or not that survives to this temperature.", "The force constants were fitted to the forces in 118 randomly displaced supercells, with Born charges found by perturbation theory with r²SCAN.", "The strongest bonds set the cubic forces' share, which says little of a loosely held atom.", "The carriers' medians are weighted by the heat that each mode carries, and that of the free path needn't be the product of the other two. These medians follow whichever modes still carry the heat, so more scattering can raise them.", "Branches are counted from the lowest at each wavevector.", "The phonons' mesh has 675 wavevectors, and a listed mode's share of the heat is that of all its equivalent wavevectors together. The modes nearest Γ also stand for the longer waves that the mesh misses, so their shares, and those of the lowest frequencies, depend on the mesh.", "Tunnelling between branches is in the conductivity, and is left out of the shares of the heat and of the medians.", "Wavevectors q are in the reciprocal axes of the conventional cell.", "The remaining notes are on the crystal's structure and ground state.", "The gap in r²SCAN is typically 20 to 30% too narrow, by our tests."], "caution": "Some of these results are doubtful; see the notes after them.", "structure": {"cell": {"a": 6.348, "b": 3.802, "c": 9.007, "beta": 102.67}, "sites": [["Ba", "2e", 0.137, 0.25, 0.186], ["La", "2e", 0.7413, 0.25, 0.4581], ["Zr", "2e", 0.3802, 0.25, 0.8538], ["N", "2e", 0.0802, 0.25, 0.6659], ["N", "2e", 0.5469, 0.25, 0.6775], ["N", "2e", 0.6824, 0.25, 0.0534]], "relaxed_in": "r²SCAN", "starting_structure": "a calculated one from the Alexandria database"}, "values": {"conductivity_W_per_m_K": 2.3, "conductivity_by_axis_W_per_m_K": {"a": 2.3, "b": 2.5, "c": 2.0}, "principal_conductivities_W_per_m_K": [2.0, 2.4, 2.5], "isotopically_pure_conductivity_W_per_m_K": 2.3, "conductivity_in_100_nm_grains_W_per_m_K": 2.0, "conductivity_by_axis_within_one_100_nm_grain_W_per_m_K": {"a": 2.0, "b": 2.2, "c": 1.8}, "frequency_below_which_heat_is_carried_in_100_nm_grains_cm-1": {"50%": 68, "90%": 339}, "percent_of_heat_by_the_lowest_three_branches_in_100_nm_grains": 55, "lattice_thermal_diffusivity_mm2_per_s": 1.0, "isochoric_heat_capacity_MJ_per_m3_K": 2.24, "heat_carriers": {"median_free_path_nm": 9.5, "median_speed_km_per_s": 2.5, "median_lifetime_ps": 3.4, "percent_of_heat_capacity_that_carries_half_the_heat": 1.2}, "frequency_below_which_heat_is_carried_cm-1": {"50%": 55, "90%": 308}, "percent_of_heat_by_frequency_cm-1": {"0 to 50": 44, "50 to 100": 28, "100 to 150": 8, "150 to 200": 3, "200 to 250": 3, "250 to 300": 3, "300 to 350": 3, "350 to 400": 2, "400 to 450": 3, "over 450": 3}, "percent_of_heat_by_branch": {"1": 20, "2": 25, "3": 17, "4": 4, "5": 3, "6": 1, "7 to 36": 29}, "modes_that_carry_the_most_heat": [{"branch": 3, "at": "q = (1/9, 0, 0)", "equivalent_wavevectors": 2, "frequency_cm-1": 36, "speed_km_per_s": 5.9, "lifetime_ps": 14, "percent_of_heat": 2.8}, {"branch": 2, "at": "q = (1/9, 1/15, 0)", "equivalent_wavevectors": 4, "frequency_cm-1": 26, "speed_km_per_s": 3.2, "lifetime_ps": 23, "percent_of_heat": 2.4}, {"branch": 3, "at": "q = (0, 1/15, 0)", "equivalent_wavevectors": 2, "frequency_cm-1": 27, "speed_km_per_s": 4.4, "lifetime_ps": 20, "percent_of_heat": 2.1}, {"branch": 2, "at": "q = (0, 1/15, 0)", "equivalent_wavevectors": 2, "frequency_cm-1": 19, "speed_km_per_s": 3.2, "lifetime_ps": 32, "percent_of_heat": 1.8}, {"branch": 3, "at": "q = (0, 0, 1/5)", "equivalent_wavevectors": 2, "frequency_cm-1": 41, "speed_km_per_s": 5.1, "lifetime_ps": 8.8, "percent_of_heat": 1.7}, {"branch": 2, "at": "q = (1/9, 0, −1/5)", "equivalent_wavevectors": 2, "frequency_cm-1": 30, "speed_km_per_s": 3.3, "lifetime_ps": 23, "percent_of_heat": 1.7}, {"branch": 3, "at": "q = (1/9, 1/15, 0)", "equivalent_wavevectors": 4, "frequency_cm-1": 44, "speed_km_per_s": 5.2, "lifetime_ps": 6.2, "percent_of_heat": 1.6}, {"branch": 3, "at": "q = (1/9, 0, −1/5)", "equivalent_wavevectors": 2, "frequency_cm-1": 44, "speed_km_per_s": 4.9, "lifetime_ps": 9.8, "percent_of_heat": 1.6}], "heat_capacity_weighted_anharmonic_linewidth_percent_of_frequency": 6.9, "cubic_forces_at_classical_thermal_displacements_percent_of_harmonic": 20, "four_phonon_percent_of_heat_carrying_phonons_scattering": 13, "tunnelling_percent_of_conductivity": 25}, "ground_state": {"method": "r²SCAN", "program": "dft", "energy_above_hull_meV_per_atom": 54, "magnetic_order": "none"}, "notes_on_the_results": {"notes": ["The direction of the lowest principal value lies 19° from c.", "The conductivity would be 11% higher without four-phonon scattering, and 1% lower in the relaxation-time approximation.", "Our own correction for the longest sound waves, which phono3py's mesh samples poorly, gives 9% of the conductivity.", "The grains' walls are taken to scatter every phonon. The conductivity in grains includes 0.58 W/(m K) of tunnelling, which was calculated again with the walls' scattering added to the modes' widths. The values by axis within one grain include tunnelling.", "Tunnelling isn't calculated again for the mean values without four-phonon scattering and with one isotope of each element, but is held at 0.58 W/(m K).", "By the fitted force constants, the lowest optical mode at Γ is 66 cm⁻¹, moving the atoms mostly along b, with 90% of its kinetic energy on Ba; and the lowest mode of the waves that double the cell, at q = (0, 0, 1/2), is 40 cm⁻¹, moving the atoms mostly along a, with 68% of its kinetic energy on La and 23% on Ba. A mode can be low because its atoms are heavy, so these shares needn't show which atom is held most loosely.", "At 600 K its phonons are strongly damped. Heat then also shifts their frequencies, which is left out, and can change the value by a third or more.", "A separate calculation of its harmonic spectrum, by frozen waves, found no imaginary mode at its own wavevectors."]}, "run_times": {"this_property": ["Drawing of randomly displaced supercells: 2 s on 4 vCPUs (Intel Xeon).", "r²SCAN single point, 94 runs: from 8 s (48 atoms, 10 k-points) to 32 s (60 atoms, 24 k-points) on 16 vCPUs (AMD EPYC), summing to 23 min.", "r²SCAN single point, 28 runs (36 atoms): from 21 s to 31 s (both of those: 12 k-points) on 4 vCPUs (AMD EPYC), summing to 12 min.", "r²SCAN DFPT permittivity and Born charges with their ground state (12 atoms, 120 k-points, further k-points of its own for the field's response): 36 s on 16 vCPUs (AMD EPYC).", "phono3py and FourPhonon, phonon Boltzmann transport with three-phonon scattering and randomly sampled four-phonon processes, after a fit of force constants to given forces (12 atoms, 675 three-phonon q-points): 5.9 min on 16 vCPUs (AMD EPYC).", "Together these used 8.6 vCPU-hours."]}}